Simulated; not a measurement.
{"formula": "FeSb2S4", "space_group": "Pnma", "property": "the elastic constants, and the bulk, shear and Young's moduli, in a hybrid", "method": {"name": "small strains in a hybrid, starting from the crystal as relaxed in B3LYP", "program": "dft", "run_in": "B3LYP", "as_run": ["The DFT code strained the relaxed crystal in B3LYP. Its stresses aren't corrected for its coarse k-mesh, since we make no such correction for a magnetic insulator."], "by_quantity": ["bulk modulus: B3LYP, Hill's mean"], "in_general": "The crystal is strained slightly along each independent direction, in the hybrid that relaxed it and its own magnetic order. Each cell's atoms are relaxed on a coarse k-mesh, and r²SCAN's change of stress on a fine one corrects for that, except in a magnetic or correlated insulator, or where a strain nearly closes r²SCAN's gap. The moduli are Hill's means at 0 K. The DFT code relaxes the crystal and each strained cell's atoms, and gives the stresses. Our own scripts combine them and fit the constants."}, "notes": ["The DFT code strained the relaxed crystal in B3LYP. Its stresses aren't corrected for its coarse k-mesh, since we make no such correction for a magnetic insulator."], "caution": "Some of these results are doubtful; see the notes after them.", "values": {"bulk_modulus_in_GPa": 15, "shear_modulus_in_GPa": 10, "Young's_modulus_in_GPa": 24}, "structure": {"cell": {"a": 12.088, "b": 3.807, "c": 15.818}, "sites": [["Fe", "4c", 0.1756, 0.25, 0.1595], ["Sb", "4c", 0.0456, 0.25, 0.6349], ["Sb", "4c", 0.3509, 0.25, 0.4549], ["S", "4c", 0.0602, 0.25, 0.2982], ["S", "4c", 0.2114, 0.25, 0.7215], ["S", "4c", 0.2734, 0.25, 0.0091], ["S", "4c", 0.447, 0.25, 0.5922]], "relaxed_in": "B3LYP", "starting_structure": "a measured one from the Crystallography Open Database"}, "notes_on_the_results": {"notes": ["Elastic constants in GPa (atoms relaxed under strains of about 1%, x along a and y in the plane of a and b, averaged over magnetic domains): C₁₁ = 22.5, C₁₂ = 13.9, C₁₃ = 5.2, C₂₂ = 78.6, C₂₃ = 9.4, C₃₃ = 12.6, C₄₄ = 5.5, C₅₅ = 9.0, C₆₆ = 15.9.", "A polycrystal, by Hill's mean: bulk modulus 14.7 GPa, shear modulus 10.0 GPa, Young's modulus 24.4 GPa, Poisson's ratio 0.22. The crystal is so anisotropic that the mean is only a rough guide, since Reuss's and Voigt's bounds put the bulk modulus between 10.4 and 19.0 GPa and the shear modulus between 8.2 and 11.8 GPa."]}, "run_times": {"this_calculation": ["B3LYP relaxation in a fixed cell for the elastic constants, 9 runs (56 atoms, 2 k-points, spin-polarised): from 1.8 min (4 steps) to 5.2 min (7 steps) on 32 vCPUs, summing to 27 min."]}}